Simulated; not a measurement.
{"formula": "GaAs", "space_group": "F-43m", "property": "point defect", "of": {"defect": "interstitial Zn"}, "method": {"name": "HSE06 supercell at one k-point, with the atoms relaxed from where r²SCAN left them after a search in PBEsol, and corrected for its size, with r²SCAN's changes of energy in a larger supercell of 128 atoms", "program": "VASP 6.6.1, with our DFT code for the band gap and the permittivities, our DFT code for the step to the valence-band top, and pydefect 0.10.1 for the correction", "known_error": "This sort of defect wasn't checked systematically, but donors' levels deeper than 0.1 eV were 0.3 eV from measured ones on average, and anion vacancies' 0.5 eV; those tests had no larger supercell and no relaxation in the hybrid. This method failed a later check on impurities of many sorts, though it would have passed without the cases in Ge. It missed 11 of 52 measured levels, and we allowed at most a fifth. With each missed one put at a band edge, it was off by 17% of the gap on average, and a guess of mid-gap by 24%. That leaves out 54 more, which it hadn't settled or hadn't been run for. Of the 33 in hosts other than Ge it missed 2, and was off by 9%, against that guess's 24%. Any check of this hybrid's levels against measurement, here or in the notes, used r²SCAN's step from the supercell's highest filled level to the valence-band top. None was repeated with the hybrid's own step, which is used here. That step is calculated in our DFT code, and is taken to be the same in VASP."}, "notes": ["Each charge's spin was chosen at a k-point that splits degenerate levels, and in PBEsol unless another came close there, so a higher one may be the true one. Only its likeliest places were calculated, so a lower one may have been missed. Only the nearest neighbours are listed, so longer bonds may be left out."], "values": {"host_band_gap_eV": 1.35, "stable_charges": [2, 1, 0], "transition_levels": [{"charges": "+2/+1", "above_valence_band_eV": 0.96, "below_conduction_band_eV": 0.4}, {"charges": "+1/0", "above_valence_band_eV": 1.25, "below_conduction_band_eV": 0.11}], "capture_of_a_carrier": {"charge_before": 1, "captures": "hole", "zero_phonon_line_eV": 0.96, "relaxation_energy_eV": 0.12, "mean_phonon_energy_meV": null, "huang_rhys_factor": null, "classical_barrier_to_nonradiative_capture_eV": null, "emission_peak_if_radiative_eV": 0.83, "emission_width_at_300_K_eV": 0.19}}, "structure": {"cell": {"a": 5.666}, "sites": [["Ga", "4a", 0, 0, 0], ["As", "4c", 0.25, 0.25, 0.25]], "relaxed_in": "r²SCAN", "starting_structure": "a measured one from the Crystallography Open Database"}, "ground_state": {"method": "r²SCAN", "program": "our DFT code", "energy_above_hull_meV_per_atom": 0, "magnetic_order": "none"}, "notes_on_the_results": {"notes": ["Charges from +2 to −2 were calculated, in a supercell of 54 atoms whose images lie 12.0 Å apart. There, at one mean-value k-point, away from Γ, VASP relaxed 13 defect structures with PBEsol, and then, with r²SCAN, the best at each charge that the defect held. A relaxation stops, often at its first step in the second functional, once it is predicted to gain under 4 meV more in the first or 8 meV in the second, and that gain is counted. One that runs out of steps may have up to 50 meV left. The size correction (after Kumagai and Oba) uses a static permittivity of 13.6.", "VASP then relaxed the perfect cell and six of the defect's structures in HSE06, on the same lattice. The perfect cell's atoms hardly moved. The valence-band top is the perfect cell's highest level, moved by HSE06's own step from its k-point to the true top, and the gap of 1.4 eV is HSE06's by our DFT code. The step from the perfect cell's highest filled level to the valence-band top is 0.21 eV, by two HSE06 runs in our DFT code on r²SCAN's structures: the perfect supercell at its one k-point, and the crystal's own cell on a k-mesh. Having only one k-point shifts that level, usually downwards through the exact exchange, and counting the step from it cancels that error.", "With r²SCAN, VASP also relaxed the states that are stable or nearly so in a larger supercell, of 128 atoms whose images lie 16.0 Å apart, and corrected them likewise. That changed their energies by −0.02 eV at +2, −0.01 eV at +1 and −0.07 eV at 0. HSE06 wasn't run in that cell, and its energies at those charges are given the same changes.", "As the Fermi level rises through the gap, the defect's charge goes from +2 to +1, then 0. (+2/+1) lies 0.96 eV above the valence-band top and 0.40 eV below the conduction-band bottom. (+1/0) lies 1.25 eV above the valence-band top and 0.11 eV below the conduction-band bottom. No negative state was found to be stable in the gap.", "Counting from the valence-band top, the study from r²SCAN's energies, in the same gap, has (+2/+1) at 0.82 eV; (+1/0) at 1.09 eV.", "At a charge of +2, it has 4 As at 2.51 Å and 6 Ga at 2.90 to 2.97 Å. At a charge of +1, with one unpaired electron and 55% of the atoms' spin on one Zn and two Ga, it has 4 As at 2.52 Å and 6 Ga at 2.88 to 2.91 Å. At a charge of 0, it has 4 Ga at 2.55 Å and 6 As at 2.78 to 2.97 Å.", "The defect's own relaxation in HSE06 gained 0.00 eV at +2, 0.04 eV at +1, 0.00 eV at 0, 0.00 eV at −1 and 0.00 eV at −2.", "At a charge of +1 the defect can capture a hole from the valence-band top, which frees 0.96 eV. The atoms then move, by 1.1 amu^½ Å in mass-weighted distance, and give 0.12 eV to phonons, so the emission peaks at 0.83 eV. Of that relaxation, 0.05 eV is the correction for the cell's size, mostly for the ions' polarisation beyond it. The motion and its forces are only those within the cell. They relax too little within the cell for the phonons' energy to be told from noise, but by a classical estimate the band is 0.19 eV wide at half its height at 300 K. As it came, that energy is 28 meV, for a Huang–Rhys factor of 4.4, which is only for information. The two states' parabolas cross 1.4 eV up, which is the classical barrier to capture without light. Any error in HSE06's gap passes into these energies. With so little relaxation the barrier can't be told from noise either. In our one test, HSE06 put the emission of C in GaN 0.6 eV too low.", "The functionals r²SCAN and HSE06 agree that this defect can turn positive (a donor level), and that it is stable at a charge of +2, +1 and 0. A level counts here however deep it is, and needn't dope the crystal. Of the levels that can be compared, (+1/0) differs most: r²SCAN and HSE06 put it 81% and 93% of the way up their gaps, and differ by 12% of the gap. These results aren't independent: the hybrid starts from r²SCAN's structures and spins and tries no other charge, and r²SCAN takes HSE06's band edges. The defect wasn't calculated in DD-RSH-CAM.", "The remaining notes are on the crystal's structure and ground state.", "At its size, the gap in r²SCAN is typically 20 to 40% too narrow, by our tests, and can be under half the real one."]}, "run_times": {"this_property": ["Our DFT code, r²SCAN single point (2 atoms, 6×6×6 k-mesh): 3 s on 4 vCPUs (AMD EPYC).", "Our DFT code, HSE06 single point with band energies (2 atoms, 7×7×7 k-mesh, bands at 1 k-point): 8 s on 16 vCPUs (AMD EPYC).", "Our DFT code, r²SCAN single point with band energies (2 atoms, 7×7×7 k-mesh, bands at 4 k-points): 4 s on 4 vCPUs (AMD EPYC).", "Our DFT code, r²SCAN DFPT Γ-point phonons, permittivity and Born charges with their ground state (2 atoms, 8×8×8 k-mesh, further k-points of its own for the field's response): 16 s on 4 vCPUs (Intel Xeon).", "pydefect, finite-size charge corrections, 30 runs: 2 to 4 s each on 4 vCPUs, summing to 68 s.", "Our DFT code, HSE06 single point of the perfect supercell for the step to the valence-band top (54 atoms, 1 k-point): 38 s on 16 vCPUs (Intel Xeon).", "Our DFT code, HSE06 single point with band edges for the step to the valence-band top (2 atoms, 576 k-points): 17 s on 16 vCPUs (Intel Xeon).", "Its runs, timed or not, include those on the perfect crystal, and the semilocal search for the defect's structures."]}}